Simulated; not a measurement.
{"formula": "Sc5Tl6", "space_group": "Immm", "property": "relaxed structure and formation energy", "method": {"name": "r²SCAN", "program": "our DFT code", "known_error": "On alloys and other crystals with few anions or none in our tests, it missed measured formation enthalpies by 0.05 eV per atom and volumes by 1.5% on average. Its competing phases and elements may have used any of our builds. Put on one zero, their energies agreed within 0.13 meV per atom in nine of ten, but about one magnetic run in fifty ended in another state."}, "notes": ["A learned potential took the relaxation's first steps, and DFT finished it. No distortion of lower symmetry was looked for, except any that an order of spins or orbitals brings, so the crystal may be unstable against one.", "The values with spin–orbit coupling rest on a further run, with no atom moved and the spins started along c. All the others leave it out. In our tests on six compounds, our DFT code and VASP differed by 0.01 eV per atom on average in the coupling's effect on the formation energy.", "The hull is built from a list of measured and predicted phases of these elements, in the same method. Most of those were relaxed by a learned potential and then loosely by DFT, which in a few left the potential's cell as it was.", "In our tests the cohesive energies of 22 transition metals missed by 0.4 eV per atom on average, and a compound carries its elements' errors in proportion.", "Without spin–orbit coupling, which lowers free atoms of Tl, Pb, Bi and Po, the cohesive energy is too high.", "The states at the Fermi level are averaged over about 0.1 eV.", "A label such as Sc1 counts that element's sites, in the structure's order.", "The formation energy is relative to hcp Sc (ferromagnetic in r²SCAN, unlike the real metal; the moments lower that metal by about 40 meV per Sc atom) and hcp Tl.", "Our list of phases has no other structure of this formula, so none was compared."], "caution": "Some of these results are doubtful; see the notes after them.", "structure": {"cell": {"a": 5.035, "b": 7.004, "c": 15.194}, "sites": [["Sc", "2a", 0, 0, 0], ["Sc", "4i", 0, 0, 0.3304], ["Sc", "4j", 0.5, 0, 0.1599], ["Tl", "4h", 0, 0.2255, 0.5], ["Tl", "8l", 0, 0.2597, 0.1618]], "relaxed_in": "r²SCAN", "before_relaxation": {"source": "a calculated one from the Alexandria database", "space_group": "Immm", "cell": {"a": 5.033, "b": 7.127, "c": 15.212}, "sites": [["Sc", "2a", 0, 0, 0], ["Sc", "4i", 0, 0, 0.3305], ["Sc", "4j", 0.5, 0, 0.1617], ["Tl", "4h", 0, 0.2276, 0.5], ["Tl", "8l", 0, 0.2589, 0.161]]}}, "values": {"formation_energy_eV_per_atom": -0.281, "energy_above_hull_meV_per_atom": 41, "cohesive_energy_eV_per_atom": 3.25, "band_gap_eV": 0.0, "states_at_fermi_level_per_eV_per_atom": 0.51, "unenhanced_sommerfeld_coefficient_mJ_per_K2_per_mol_of_atoms": 1.2, "density_g_per_cm3": 8.99, "volume_Å3_per_atom": 24.35, "magnetic_order": "antiferromagnetic", "kind_of_order_is_decided_in_this_method": false, "net_moment_μB_per_formula_unit": 0.0, "formation_energy_with_spin_orbit_eV_per_atom": -0.334, "band_gap_with_spin_orbit_eV": 0.0, "states_at_fermi_level_with_spin_orbit_per_eV_per_atom": 0.53, "dimensions_of_bonding": 3, "is_polar": false, "nearest_neighbours_Å": {"Sc–Tl": 3.02}, "neighbours": {"Sc1": "8 Tl (4 at 3.06 and 4 at 3.17 Å) and 4 Sc at 3.50 Å [distorted cuboctahedron]", "Sc2": "8 Tl (2 at 3.02, 4 at 3.03 and 2 at 3.14 Å) and 4 Sc (2 at 3.51 and 2 at 3.61 Å) [distorted anticuboctahedron]", "Sc3": "8 Tl (2 at 3.10, 4 at 3.11 and 2 at 3.19 Å) and 6 Sc (2 at 3.50, 2 at 3.51 and 2 at 3.61 Å)", "Tl1": "6 Sc (2 at 3.02, 2 at 3.10 and 2 at 3.17 Å) and 5 Tl (1 at 3.16 and 4 at 3.52 Å)", "Tl2": "7 Sc at 3.03 to 3.19 Å and 3 Tl (1 at 3.37 and 2 at 3.52 Å)"}, "lowest_mixture_of_other_formulas": [{"formula": "ScTl", "space_group": "P4/mmm", "share_of_atoms": 0.909, "formation_energy_eV_per_atom": -0.354, "structure_is_by_analogy": true}, {"formula": "Tl", "share_of_atoms": 0.091}], "energy_above_that_mixture_meV_per_atom": 41}, "notes_on_the_results": {"notes": ["The magnetic order is undecided, since the lowest states are too close to rank with confidence. DFT often gives a metal weak moments that the real one lacks, so this one's may not be real."]}, "run_times": {"relaxation_and_ground_state": ["The learned potential PET-MAD, first guess at the structure, which DFT may not use (11 atoms): 10 s on 4 vCPUs (Intel Xeon).", "Our DFT code, r²SCAN single point, 6 runs (11 atoms): from 5 s (135 k-points, light settings) to 17 s (135 k-points, spin-polarised, light settings) on 4 vCPUs, summing to 64 s.", "Our DFT code, r²SCAN single point, 12 runs (spin-polarised): from 14 s (11 atoms, 256 k-points, light settings) to 2.9 min (44 atoms, 64 k-points, light settings) on 16 vCPUs (Intel Xeon), summing to 10 min.", "Our DFT code, r²SCAN relaxation, 3 runs (spin-polarised): from 39 s (11 atoms, 144 k-points, 5 steps) to 64 s (22 atoms, 160 k-points, 4 steps) on 16 vCPUs (Intel Xeon), summing to 2.4 min.", "Our DFT code, r²SCAN single point with band energies (22 atoms, 160 k-points, bands at 110 k-points, spin-polarised): 91 s on 16 vCPUs (Intel Xeon).", "Our DFT code, r²SCAN single point with density of states (22 atoms, 32 k-points, 256-point k-mesh for the density of states, spin-polarised): 44 s on 16 vCPUs (Intel Xeon).", "Our DFT code, r²SCAN+SOC single point with density of states (22 atoms, 32 k-points, 256-point k-mesh for the density of states): 3.1 min on 16 vCPUs (Intel Xeon).", "Together these used 4.9 vCPU-hours."]}}